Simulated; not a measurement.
{"formula": "C3H9Br3P2", "space_group": "P2_1/c", "property": "relaxed structure and formation energy", "method": {"name": "r²SCAN+rVV10", "program": "dft", "known_error": "On molecular and organic crystals with hydrogen in our tests, none with a Hubbard U, it put 14 formation energies 0.1 eV per atom below their measured enthalpies, and made volumes 5% too small, on average. Its competing phases and elements may have used any of our builds. Put on one zero, their energies agreed within 0.13 meV per atom in nine of ten, but about one magnetic run in fifty ended in another state."}, "notes": ["The hull is built from a list of measured and predicted phases of these elements, in the same method. Most of those were relaxed by a learned potential and then loosely by DFT, which in a few left the potential's cell as it was.", "The formation energy leaves out zero-point energy, which matters with so much hydrogen.", "The cohesive energy is relative to free atoms, and not to free molecules.", "The groups are judged by their atoms' distances, and leave out bonds to metals.", "A label such as C1 counts that element's sites, in the structure's order.", "Our list of phases has no other structure of this formula, so none was compared.", "In a crystal of molecules, the gap in r²SCAN+rVV10 was typically 35 to 45% narrower than by G₀W₀ in our tests."], "structure": {"cell": {"a": 7.092, "b": 16.81, "c": 8.988, "beta": 120.83}, "sites": [["C", "4e", 0.1208, 0.0976, 0.4578], ["C", "4e", 0.2956, 0.0879, 0.8303], ["C", "4e", 0.3267, 0.233, 0.6778], ["H", "4e", 0.0331, 0.6153, 0.0508], ["H", "4e", 0.1344, 0.1098, 0.8], ["H", "4e", 0.1247, 0.0335, 0.441], ["H", "4e", 0.1373, 0.128, 0.358], ["H", "4e", 0.1699, 0.2456, 0.669], ["H", "4e", 0.2979, 0.0232, 0.8304], ["H", "4e", 0.3297, 0.2385, 0.0703], ["H", "4e", 0.4198, 0.1097, 0.9577], ["H", "4e", 0.4627, 0.2444, 0.2996], ["P", "4e", 0.3436, 0.1269, 0.6666], ["P", "4e", 0.3288, 0.5845, 0.7964], ["Br", "4e", 0.1512, 0.5945, 0.5009], ["Br", "4e", 0.2257, 0.7179, 0.8382], ["Br", "4e", 0.4904, 0.0621, 0.3084]], "relaxed_in": "r²SCAN+rVV10", "before_relaxation": {"source": "a calculated one from the Materials Project", "space_group": "P2_1/c", "cell": {"a": 7.302, "b": 17.161, "c": 9.451, "beta": 121.58}, "sites": [["C", "4e", 0.1301, 0.1, 0.4598], ["C", "4e", 0.281, 0.0862, 0.8184], ["C", "4e", 0.3243, 0.2313, 0.6881], ["H", "4e", 0.0281, 0.6151, 0.0596], ["H", "4e", 0.1311, 0.113, 0.7956], ["H", "4e", 0.1402, 0.0373, 0.4419], ["H", "4e", 0.1556, 0.1318, 0.3707], ["H", "4e", 0.1688, 0.2436, 0.6766], ["H", "4e", 0.2667, 0.0227, 0.8091], ["H", "4e", 0.3326, 0.2382, 0.0898], ["H", "4e", 0.4123, 0.102, 0.9442], ["H", "4e", 0.4569, 0.2485, 0.309], ["P", "4e", 0.3381, 0.1269, 0.669], ["P", "4e", 0.3377, 0.585, 0.7881], ["Br", "4e", 0.158, 0.5956, 0.5056], ["Br", "4e", 0.2345, 0.7168, 0.8309], ["Br", "4e", 0.4927, 0.0578, 0.3033]]}}, "values": {"formation_energy_eV_per_atom": -0.291, "energy_above_hull_meV_per_atom": 8, "cohesive_energy_eV_per_atom": 3.57, "band_gap_eV": 2.8, "gap_is_direct": false, "least_direct_gap_eV": 2.83, "density_g_per_cm3": 2.5, "volume_Å3_per_atom": 13.53, "magnetic_order": "none", "covalent_groups_of_non_metals_per_formula_unit": {"C3H9Br2P2": 1}, "dimensions_of_bonding": 0, "is_polar": false, "nearest_neighbours_Å": {"C–H": 1.09, "C–P": 1.79, "P–Br": 2.29, "P–P": 2.29}, "neighbours": {"C1, C2 and C3": "3 H at 1.09 Å and 1 P at 1.79 to 1.80 Å", "H1, H2, H3, H4, H5, H6, H7, H8 and H9": "1 C at 1.09 Å", "P1": "3 C (1 at 1.79 and 2 at 1.80 Å) and 1 P at 2.29 Å", "P2": "1 P at 2.29 Å and 3 Br (1 at 2.29, 1 at 2.45 and 1 at 2.70 Å)", "Br1 and Br2": "1 P at 2.29 to 2.45 Å", "Br3": "1 P at 2.70 Å"}, "lowest_mixture_of_other_formulas": [{"formula": "C4H12PBr", "space_group": "P6_3mc", "share_of_atoms": 0.794, "formation_energy_eV_per_atom": -0.288}, {"formula": "PBr3", "space_group": "Pnma", "share_of_atoms": 0.176, "formation_energy_eV_per_atom": -0.396, "structure_is_from": "the Materials Project"}, {"formula": "P", "share_of_atoms": 0.029}], "energy_above_that_mixture_meV_per_atom": 8}, "notes_on_the_results": {"notes": ["DFT reaches this structure both by itself and after a learned potential has taken the relaxation's first steps. No distortion of lower symmetry was looked for, except any that an order of spins or orbitals brings, so the crystal may be unstable against one.", "The strongest bonds, judged by their lengths, form separate C₃H₉P₂Br₃ groups, and the shortest contact between those is H–H at 2.60 Å. Between atoms other than H it is P–Br at 3.12 Å.", "The formation energy is relative to graphite, H₂ molecules, black P (measured enthalpies usually start from red P or else from white P, which lies higher) and solid Br₂.", "The relaxed crystal is itself among the listed phases, one from the Materials Project, and the Materials Project or the COD lists a sample in its space group.", "No moments survive from a start with parallel spins.", "The band gap is indirect, from a point near k = (0.24, 0, 0.12) to a point near k = (0.07, 0, 0.33). At their nearest, the two edges' k-points lie 0.17 Å⁻¹ apart. The least direct gap lies at a point near k = (0.11, 0, 0.22). Here k is in the reciprocal axes of the conventional cell."]}, "run_times": {"relaxation_and_ground_state": ["The learned potential PET-MAD, first guess at the structure, which DFT may not use (68 atoms): 25 s on 4 vCPUs (AMD EPYC).", "r²SCAN+rVV10 single point, 2 runs (68 atoms, 12 k-points, spin-polarised): 17 s each on 16 vCPUs (AMD EPYC).", "r²SCAN+rVV10 relaxation, 3 runs (68 atoms): from 21 s (48 k-points, 2 steps) to 43 s (12 k-points, 14 steps) on 16 vCPUs (AMD EPYC), summing to 86 s.", "r²SCAN+rVV10 single point with band energies, 2 runs (68 atoms, 12 k-points): 23 s (bands at 27 k-points) and 31 s (bands at 50 k-points) on 16 vCPUs (AMD EPYC).", "Together these used 48 vCPU-minutes."]}}